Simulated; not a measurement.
{"formula": "RbVBrCl4", "space_group": "C2/m", "property": "band gap", "method": {"name": "HSE06, without phonons or spin–orbit coupling", "program": "dft", "known_error": "In our tests on 44 magnetic insulators of 3d metals, HSE06 missed the measured gap, mostly an edge of absorption, by 0.7 eV on average, and was usually too wide."}, "notes": ["The least direct gap is taken within one spin.", "HSE06 can hold up moments and open a false gap in a compound that is really a metal, as many with one d electron or a mixed valence are.", "Coordinates of k are in the reciprocal axes of the conventional cell.", "The remaining notes are on the crystal's structure and ground state.", "r²SCAN+U+rVV10 can choose the wrong magnetic order, or give one to a crystal that really has none.", "A U can give moments to a compound with one d electron that really has none, as it does the metal SrVO₃, and VO₂, whose ions really pair."], "caution": "The crystal's structure or ground state is in some doubt; see the notes after the results.", "structure": {"cell": {"a": 15.695, "b": 7.14, "c": 9.091, "beta": 114.23}, "sites": [["Rb", "4i", 0.168, 0, 0.2505], ["V", "4i", 0.1708, 0, 0.7501], ["Br", "4i", 0.3033, 0, 0.6615], ["Cl", "4i", 0.0565, 0, 0.8483], ["Cl", "4i", 0.2794, 0, 0.9999], ["Cl", "8j", 0.12, 0.2616, 0.6227]], "relaxed_in": "r²SCAN+U+rVV10 (U = 1 eV on V)", "starting_structure": "a calculated one from the Alexandria database"}, "values": {"band_gap_eV": 2.42, "gap_type": "indirect, but nearly direct", "valence_top_at": "zone-boundary point k = (1, 0, −0.5)", "conduction_bottom_at": "zone-boundary point k = (1, 0, 0)", "least_direct_gap_eV": 2.43, "least_direct_gap_at": "zone-boundary point k = (1, 0, −0.5)", "sizes_of_the_largest_moments_within_atomic_spheres_μB": {"V": 0.92}}, "ground_state": {"method": "r²SCAN+U+rVV10", "program": "dft", "energy_above_hull_meV_per_atom": 108, "band_gap_eV": 1.15, "magnetic_order": "ferromagnetic", "kind_of_order_is_decided_in_this_method": false}, "notes_on_the_results": {"notes": ["Both edges belong to the majority spin.", "The remaining notes are on the crystal's structure and ground state.", "The magnetic order is undecided, since the lowest states are too close to rank with confidence."]}, "run_times": {"this_property": ["HSE06 single point with band energies (14 atoms, 16 k-points, bands at 3 k-points, spin-polarised): 61 s on 16 vCPUs (Intel Xeon)."]}}